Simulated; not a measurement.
{"formula": "AsI3", "space_group": "R-3", "property": "relaxed structure and ground state", "method": {"name": "B3LYP", "program": "dft", "in_general": "The crystal is relaxed with density functional theory in a plane-wave PAW code, using B3LYP, a hybrid functional that was fitted to molecules, with a fifth of exact exchange, with spin. DFT starts from a learned potential's guess (PET-MAD or PET-OMat) where that lies near the starting structure, and from the starting structure too where the guess goes far. A few collinear magnetic orders are tried wherever a moment survives, and the relaxation keeps the starting symmetry unless such an order lowers it. All this is at 0 K, for perfectly ordered crystals, without zero-point energy, spin–orbit coupling, a Hubbard U or long-range dispersion forces. Here r²SCAN relaxes each crystal first and searches its magnetic orders. B3LYP then relaxes it again on a coarser k-mesh, and its energy is corrected to the usual mesh by the change that r²SCAN shows between the two. In HSE06, where we tested it, that leaves an error of about 2 meV per atom in an insulator, and up to 20 in a metal. Where both functionals give a crystal no moments and a gap of over 0.15 eV, and r²SCAN shows that the coarser mesh displaces its structure, that is corrected in the same way.", "caveats": ["Spin–orbit coupling, which is left out, may narrow this gap. In our tests on 207 iodides, pooled over methods from PBE and r²SCAN to hybrids and G₀W₀, it took 0.2 eV off the gap in the median, and up to 0.5."]}, "caution": "Some of these results are doubtful; see the notes after them.", "structure": {"cell": {"a": 8.263, "c": 33.789}, "sites": [["As", "6c", 0, 0, 0.1938], ["I", "18f", 0.0168, 0.2897, 0.7718]], "relaxed_in": "B3LYP", "starting_structure": "a measured one from the Crystallography Open Database", "before_relaxation": {"space_group": "R-3", "cell": {"a": 7.208, "c": 21.436}, "sites": [["As", "6c", 0, 0, 0.1985], ["I", "18f", 0, 0.3182, 0.7489]]}}, "values": {"volume_Å3_per_atom": 83.26, "density_g_per_cm3": 2.27, "formation_energy_eV_per_atom": -0.229, "band_gap_eV": 3.67, "least_direct_gap_eV": 3.68, "magnetic_order": "none"}, "measured": ["The calculation began from the structure of COD 9008097 (Trotter, Zeitschrift für Kristallographie 121, 81, 1965)."], "notes_on_the_results": {"notes": ["Relaxed AsI₃: space group R-3, 8 atoms in the primitive cell, 83.26 Å³ per atom, 2.27 g/cm³", "Neighbours: As has 3 I at 2.60 Å [AsI₃ trigonal pyramid]. I has 1 As at 2.60 Å.", "The strongest bonds, judged by their lengths, form separate AsI₃ groups, and the shortest contact between those is As–I at 4.17 Å.", "Formation energy: −0.229 eV per atom, from grey As (space group R-3m) and solid I₂ (space group Cmce).", "Magnetism: no moments.", "r²SCAN had relaxed the crystal to 42.72 Å³ per atom.", "Band gap (B3LYP): 3.67 eV, indirect, from a point near k = (0.25, 0, 1) to the zone-boundary point k = (0, 0, 1.5). At their nearest, the two edges' k-points lie 0.24 Å⁻¹ apart. The least direct gap is 3.68 eV, at the zone-boundary point k = (0, 0, 1.5). Spin–orbit coupling, which is left out, may narrow this gap. In our tests on 207 iodides, pooled over methods from PBE and r²SCAN to hybrids and G₀W₀, it took 0.2 eV off the gap in the median, and up to 0.5. On this structure r²SCAN's gap is 2.72 eV, from a point near k = (0.59, −0.41, 0.78) to the zone-boundary point k = (0, 0, 1.5), and its least direct gap is 2.76 eV. Here k is in the reciprocal axes of the conventional cell."], "on_the_method": {"caveats": ["Its layers, chains or molecules are all but unbound in this functional, so its volume probably depends on where the relaxation stopped."]}}, "run_times": {"this_calculation": ["r²SCAN single point, 3 runs (8 atoms): from 6 s (16 k-points) to 22 s (32 k-points, spin-polarised) on 4 vCPUs (AMD EPYC), summing to 41 s.", "r²SCAN relaxation (8 atoms, 32 k-points, 8 steps): 39 s on 4 vCPUs (AMD EPYC).", "r²SCAN relaxation (8 atoms, 100 k-points, 4 steps): 19 s on 16 vCPUs (Intel Xeon).", "B3LYP relaxation, 3 runs (8 atoms, 16 k-points): from 1.9 min (2 steps) to 24 min (27 steps) on 16 vCPUs, summing to 41 min.", "r²SCAN single point with band energies, 2 runs (8 atoms, 16 k-points): 15 s (bands at 26 k-points) and 20 s (bands at 37 k-points) on 4 vCPUs (AMD EPYC).", "B3LYP single point with band energies (8 atoms, 16 k-points, bands at 2 k-points): 91 s on 16 vCPUs (Intel Xeon).", "Together these used 11 vCPU-hours."]}}